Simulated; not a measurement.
{"step": "Mo(C6H6)2* + O* → Mo(C6H6)* + cyclo[CH(O)CHCHCHCHCH]*", "covered_by": "O*, 16 in the cell, or 9.1 a nm²", "abbreviations": {"C6H6": "benzene, C6H6"}, "face": "Mo(110)", "about": "Part of a network of reactions for the thermal atomic layer deposition of Mo on itself. The slab was cut from the crystal at rev-vdW-DF2's lattice (a = 3.149 Å), and is 6.7 Å thick, with its lowest 50% of atoms held. In rev-vdW-DF2's tests of this slab with Cl, CO and an adatom, a finer k-mesh than the energies' moved an energy of adsorption by up to 0.03 eV (1.5%), a wider cell (where the site was the same) by 0.02 eV (0.8%), and more held layers by 0.02 eV (0.9%), where the percentages are of those energies' mean size. ", "method": "Plane-wave PAW DFT in our DFT code. rev-vdW-DF2 made the structures and vibrations, from starts that learned potentials proposed, and r²SCAN+rVV10, optB88-vdW and RPBE are single points on those structures. optB88-vdW is close kin to rev-vdW-DF2, so their agreement shows little. RPBE has no dispersion, so it binds large fragments too weakly, to the slab and to each other. A star marks what is adsorbed. Energies are electronic, with no zero-point energy unless they say so. PET-MAD ran with D3 dispersion. The slab is Mo100, with its lowest 50 atoms held, in a cell of 1.75 nm² by 27.5 Å, with a dipole correction. Its k-mesh is 2×2 shifted for structures and 3×3 for energies, which are extrapolated from a Gaussian smearing of 0.2 eV. Each energy had a search for lower electronic states. rev-vdW-DF2's also tested for a magnet, and the other methods have spin only where it found one. In a bond or a structure the slab's atoms are marked (s) and the layer's (l), and z is from the slab's highest atom under the layer alone. Atoms count as bonded within 1.22 times the sum of their covalent radii plus 0.1 Å, and hollows of different stacking aren't told apart. Wavenumbers are with the slab held still, so by the reduced mass the stretch of a bond to one of its atoms is too low, by up to about half where that atom is much the lighter. The layer is held still too, so the stretch of a heavy atom's bond to one of its light atoms can be several times too low. The layer's copies are spectators, and whatever the equation names is added to them. Every structure has that same count, which stay whole on the slab but are arranged anew, and its energy is taken against the layer alone, as its own search arranged it, which needn't be the lowest way. What is added can squeeze the spectators into the rest of a small cell, which can cost more than on a wide face at this coverage. Only a metal atom that is added, bare or in a complex, may bond to spectators, and not if one of its ligands is their like. Any other bond to one counts as another species, and so as another step. Whether such a layer would form, or last at a process's temperature, isn't tested here. Each reactant and product is at its lowest found, in a cell of its own with the whole layer. But Mo(C6H6)2* was sought by landing the free molecule, so a lower form may lie behind a barrier. A path may pass through such a form, and the values still count from the given one.", "the_layer_alone_in_rev-vdW-DF2": {"copies_by_their_bonds": {"O to 3 Mo": 15, "O to 4 Mo": 1}}, "search": "The learned potential PET-MAD began 64 scans, and refined the lowest. Another search began from a low pose of Mo(C6H6)2* that DFT had relaxed. DFT tried only the lowest few paths, and a lower one may exist. Moves between sites, of the spectators too, are taken to be faster than the step.", "known_errors": ["Against 15 barriers of small molecules on Ru, Rh, Ir and NiAl, derived from measurements (three are those of functionals that match molecular beams, one of them RPBE), the mean absolute error was 0.41 eV (46% of the mean size) in rev-vdW-DF2, 0.50 (55%) in r²SCAN+rVV10, 0.35 (39%) in optB88-vdW and 0.16 (18%) in RPBE. On average rev-vdW-DF2 put the 7 from the gas 0.56 eV (77%) too low, the 5 splittings on the surface 0.29 eV (31%) too low and the 3 recombinations 0.28 eV (22%) too high. In rev-vdW-DF2, 29 differences between them of over 0.2 eV (0.87 on average) were 58% off, and 86% had the right sign. So rev-vdW-DF2 missed our pass mark (0.2 eV and 25%, with differences under 50% off and 85% right in sign). RPBE met it. Trends between faces are barely tested. No measured case had a halogen, a precursor or a large ligand, or was on Mo or a silicide.", "In all 26 whole reactions that were checked against tabulated enthalpies (of metal halides, carbonyls and RuO₄), all four methods put the way from the gaseous precursor to the film too far uphill, by a mean 1.6 to 1.9 eV a molecule (47% to 57% of the mean size). Their spread doesn't show this error, and how it's shared among the steps is unknown.", "That check is of clean faces. Among spectators only two values were checked, water's binding among O on Ru and CO's barrier to burning among O on Rh (with 0.44 of a layer, against the measured 0.5), and the mean absolute error was 0.18 eV (20% of the mean size) in rev-vdW-DF2, 0.33 (37%) in r²SCAN+rVV10, 0.18 (21%) in optB88-vdW and 0.27 (30%) in RPBE. These are too few for a pass.", "A lower arrangement may exist. A fragment that is no step's reactant has seldom had such a start.", "Of 161 random states and tops on covered faces, a search twice as long from another seed found one lower by over 0.1 eV for 29 (18%), by 1.12 eV at most, and only a higher one for 25. It found one for 1 of the 2 that had none.", "In 14 random cases with no spin in the narrower cells, VASP's r²SCAN+rVV10 gave the saddles' heights over their two ends within 0.008 eV of this program's on average (1.0% of their mean size), and 0.04 eV at worst."], "outcome": "The top is a saddle that was converged on DFT's forces, with a negative curvature along its mode. DFT relaxations from its two sides gave the structures before and after it. Those could stop at 0.05 eV/Å, so either may be a shelf and no true minimum. It's the highest point of a path of several stages, not all of which DFT followed. The reactants are still whole on both sides of this saddle, so it only changes how they're bound. ", "top_above_the_reactants_eV": {"covered": {"r²SCAN+rVV10": 1.69, "RPBE": 1.68}}, "rates": {"about": "By transition-state theory, at kT/h over the highest in free energy of the top and the two sides, with no tunnelling, diffusion or count of equivalent paths. Where two fragments meet, a constant is per site, and is to be multiplied by both coverages. The adsorbate's atoms vibrate harmonically on a rigid slab, with imaginary modes and those under 50 cm⁻¹ raised to that, which understates the entropy of what is loosely bound. They leave out the layer's own vibrations and the entropy of its arrangements. The products apart have no energy here, so no rise to them is counted.", "°C": [200, 300, 400], "forward": {"rev-vdW-DF2_zero_point_change_to_the_top_eV": -0.01, "rev-vdW-DF2_prefactor_over_the_top_at_300_°C_per_s": "3.4e+12", "log10_rate_constant_per_s": {"rev-vdW-DF2": [-3.6, -0.8, 1.2], "r²SCAN+rVV10": [-5.4, -2.3, 0.0], "optB88-vdW": [-3.5, -0.7, 1.2], "RPBE": [-5.3, -2.2, 0.0], "range": [1.9, 1.6, 1.2], "range_without_RPBE": [1.9, 1.6, 1.2]}}}, "in_rev-vdW-DF2": {"apart": {"Mo(C6H6)2*": "C to 2 Mo (×3); C to 1 Mo (×3)", "O*": "O to 3 Mo"}, "along_the_path": {"before": {"eV_against_the_top_on_the_structures_mesh": -0.73, "parting_Mo1–C2_Å": 2.22, "forming_C2–O26_Å": 2.61, "bonded": "C to 1 Mo (×4); C to 2 Mo (×2); O to 3 Mo"}, "top": {"eV_against_the_top_on_the_structures_mesh": 0.0, "parting_Mo1–C2_Å": 2.12, "forming_C2–O26_Å": 2.63, "bonded": "C to 1 Mo (×3); C to 2 Mo (×3); O to 3 Mo"}, "after": {"eV_against_the_top_on_the_structures_mesh": 0.0, "parting_Mo1–C2_Å": 2.09, "forming_C2–O26_Å": 2.64, "bonded": "C to 1 Mo (×3); C to 2 Mo (×3); O to 3 Mo"}}, "at_the_top": {"bonds_to_the_slab_Å": {"C2–Mo(s)": [2.41], "C4–Mo(s)": [2.39, 2.59], "C6–Mo(s)": [2.52, 2.57], "C8–Mo(s)": [2.22], "C10–Mo(s)": [2.52, 2.54], "C12–Mo(s)": [2.39], "O26–Mo(s)": [2.02, 2.02, 2.08]}, "own_bonds_Å": {"Mo1–C2": 2.12, "Mo1–C4": 2.47, "C2–C4": 1.48, "C4–C6": 1.48, "C6–C8": 1.45, "C8–C10": 1.45, "Mo1–C12": 2.58, "C2–C12": 1.45, "C10–C12": 1.47, "Mo1–C14": 2.19, "Mo1–C16": 2.21, "C14–C16": 1.43, "Mo1–C18": 2.2, "C16–C18": 1.43, "Mo1–C20": 2.19, "C18–C20": 1.43, "Mo1–C22": 2.21, "C20–C22": 1.43, "Mo1–C24": 2.19, "C14–C24": 1.44, "C22–C24": 1.43}, "bader_charge_e": -1.34, "bader_charges_e": {"Mo1": 1.19, "C2": -0.36, "C4": -0.31, "C6": -0.24, "C8": -0.21, "C10": -0.23, "C12": -0.25, "C14": -0.13, "C16": -0.14, "C18": -0.15, "C20": -0.14, "C22": -0.13, "C24": -0.13, "O26": -1.04}, "work_function_eV": {"the_layer_alone": 5.62, "with_it": 4.42}, "wavenumbers_cm-1": "38i 27 47 58 88 100 113 139 158 217 256 340 358 377 389 391 422 427 434 437 496 521 531 551 566 570 608 617 747 778 780 786 789 798 809 838 841 844 855 868 870 909 916 952 975 977 979 994 1062 1084 1110 1112 1112 1117 1260 1272 1295 1325 1336 1349 1357 1386 1394 1397 1440 1447 2991 3029 3056 3071 3079 3082 3091 3095 3099 3106 3110 3115", "to_the_nearest_spectators_Å": ["H11–O(l) 2.36", "H7–O(l) 2.57", "O26–O(l) 2.64"]}}, "notes": ["Some of the clean face's values are from a cell of another width.", "The clean face's top is no saddle.", "The two faces' tops are bound in unlike ways, so their difference includes a change of path."], "run_times": ["a search for a fragment's layers with the learned potential PET-MAD (137 atoms): 3,365 s on 16 vCPUs (AMD EPYC).", "anneals by molecular dynamics, and relaxations with a learned potential, and not DFT (116 atoms): 121 s on one shared H100.", "relaxations with a learned potential, and not DFT (116 atoms): 2 s on one shared H100.", "rev-vdW-DF2 relaxation of a slab in our DFT code, 4 runs (116 atoms): 97 to 156 s each on 16 vCPUs (AMD EPYC).", "rev-vdW-DF2 single point on a slab in our DFT code, with a search for lower electronic states, 2 runs (116 atoms): 69 to 389 s each on 16 vCPUs (AMD EPYC).", "a search for a fragment's poses with the learned potential PET-MAD (125 atoms): 539 s on 16 vCPUs (AMD EPYC).", "a search for a step's saddles with the learned potential PET-MAD, 4 runs (126 to 142 atoms): 1,032 to 8,426 s each on 16 vCPUs (AMD EPYC, Intel Xeon).", "a search for a fragment's poses among spectators with the learned potential PET-MAD (141 atoms): 577 s on 16 vCPUs (AMD EPYC).", "rev-vdW-DF2 search for a saddle and its ends in our DFT code, with the learned potential PET-MAD choosing the steps (142 atoms): 4,772 s on 16 vCPUs (Intel Xeon).", "a run of our DFT code that needed more memory, 3 runs (116 to 142 atoms): 206 to 15,556 s each on 16 vCPUs (AMD EPYC).", "rev-vdW-DF2 single point on a slab in our DFT code, with a search for lower electronic states, 2 runs (116 to 142 atoms): 346 to 1,156 s each on 32 vCPUs (AMD EPYC, Intel Xeon).", "r²SCAN+rVV10 single point on a slab in our DFT code, with a search for lower electronic states, 2 runs (116 to 142 atoms): 479 to 619 s each on 16 vCPUs (AMD EPYC, Intel Xeon).", "optB88-vdW single point on a slab in our DFT code, with a search for lower electronic states, 2 runs (116 to 142 atoms): 127 to 166 s each on 16 vCPUs (AMD EPYC).", "RPBE single point on a slab in our DFT code, with a search for lower electronic states, 2 runs (116 to 142 atoms): 114 to 147 s each on 16 vCPUs (AMD EPYC, Intel Xeon).", "rev-vdW-DF2 search for a saddle and its ends in our DFT code, with the learned potential PET-MAD choosing the steps (142 atoms): 15,546 s on 32 vCPUs (AMD EPYC).", "rev-vdW-DF2 relaxation of a held top in our DFT code, with the learned potential PET-MAD choosing the steps (142 atoms): 789 s on 16 vCPUs (Intel Xeon).", "rev-vdW-DF2 force constants of an adsorbate by finite differences in our DFT code, 5 runs (142 atoms): 1,482 to 4,844 s each on 16 vCPUs (AMD EPYC, Intel Xeon)."]}